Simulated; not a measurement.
{"formula": "FeRhSi", "space_group": "P4/nmm", "property": "magnetocrystalline anisotropy and orbital moments", "method": {"name": "r²SCAN with spin–orbit coupling, in the projected form, by second variation, summed by tetrahedra", "program": "dft", "known_error": "On 20 ferromagnetic metals in our tests, given their measured structures and orders, it had the measured easy direction for 16 and the anisotropy constant within a factor of two for 10, but another order can reverse its sign. r²SCAN has no unique form for spins that can tilt. On 60 random magnets with small cells, in the DFT code but with smearing, older PAW data and coarser k-meshes, the spin–orbit part in its multicollinear form, which we trust less, differed from the projected form's by a median of 21%, and had the other sign for 6. In the projected form, second variation came within 10% of self-consistent runs for 56 of the 58 of those that had both."}, "notes": ["The anisotropy is for 0 K, and includes the dipolar energy. We haven't tested the orbital moments against measurements.", "The remaining notes are on the crystal's structure and ground state.", "r²SCAN puts the magnetic metals Cr, Fe and Co too low in energy beside many of their compounds, so one that has been made can seem unstable, most of all where that element is among its competing phases.", "r²SCAN can give a metal moments that are too large, or that the real one lacks, and can choose the wrong order."], "values": {"anisotropy_constant_MJ_per_m3": -0.093, "anisotropy_energy_meV_per_magnetic_atom": -0.022, "easy_plane_at_right_angles_to": "c", "direction_is_clear_of_the_k_point_error": true, "orbital_moments_μB": {"spins along c": {"Fe": 0.046, "Rh": 0.011}, "spins along a": {"Fe": 0.042, "Rh": 0.014}}}, "structure": {"origin_choice": 2, "cell": {"a": 3.474, "c": 6.295}, "sites": [["Fe", "2a", 0.75, 0.25, 0], ["Rh", "2c", 0.25, 0.25, 0.3534], ["Si", "2c", 0.25, 0.25, 0.7246]], "relaxed_in": "r²SCAN", "starting_structure": "a calculated one from the Alexandria database"}, "ground_state": {"method": "r²SCAN", "program": "dft", "energy_above_hull_meV_per_atom": 22, "magnetic_order": "antiferromagnetic"}, "notes_on_the_results": {"notes": ["In the calculated order, spins are parallel out to 5.49 Å, and opposed in all of the Fe–Fe pairs at 6.29 Å and in all at 6.76 Å. The real crystal's pattern can be another.", "Spin–orbit coupling is added to the collinear state by second variation. In r²SCAN the spin moments within atomic spheres are Fe ±2.71, Rh ±0.19, Si ±0.05 μB.", "The spins lie in the plane at right angles to c. Along c they cost 0.0221 meV per magnetic atom more, so K = −0.093 MJ/m³, to within about 0.026 from the k-points and how they are summed.", "In meV per magnetic atom, the energy along a less that along c is made of +0.149 from spin–orbit coupling in second variation with smearing, +0.000 from removing the smearing and −0.171 from the dipolar fields between the atoms (without a sample's shape). Half the change in each element's spin–orbit energy is Fe +0.105, Rh +0.053, Si −0.010. That splits what two elements cause together equally between them, and would add up to the first part if second order were exact.", "Orbital moments are means over a site's atoms, projected on orthogonalised (Löwdin) atomic orbitals, in second variation, and positive where parallel to the atom's spin.", "The dipolar part is summed over the spin density of the run without spin–orbit coupling. It leaves out each atom's field on itself, taking an atom to be all the points that lie nearest to it. With touching spheres as the atoms, it would be −0.169 meV per magnetic atom, in place of −0.171.", "In its projected form, r²SCAN sees the spin density only along the direction that is being tested, so a tilt of the spins away from that direction has no exchange field.", "The finest k-mesh has 2,904 points. The directions' energies are summed on it by tetrahedra, which have no smearing but converge more slowly with the k-mesh. The density, the spin and orbital moments and the elements' shares have a Gaussian smearing of 0.1 eV. The PAW data and the cutoff, of 561 eV, are the defaults of the DFT code."]}, "run_times": {"this_property": ["r²SCAN single point (12 atoms, 363 k-points, spin-polarised): 32 s on 4 vCPUs (Intel Xeon).", "NumPy and SciPy, dipolar sum over the spin density: 7 s on 4 vCPUs (Intel Xeon).", "r²SCAN single point with force-theorem magnetic anisotropy, continued from the converged state (12 atoms, 363 k-points, 2,904-point k-mesh for the non-self-consistent bands, spin-polarised): 9.0 min on 4 vCPUs (Intel Xeon).", "Together these used 39 vCPU-minutes."]}}